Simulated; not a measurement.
{"material": "Im-3m Mo(100) on Pm-3m BaNbO₃(100)", "family": "joints between two conductors", "design": {"substrate": "BaNbO3", "film": "Mo", "fit": 1}, "method": "One abrupt interface between two stoichiometric slabs in vacuum, at 0 K, with the film strained to the substrate. Indices are on the axes of each space group's standard setting. Each crystal was relaxed beforehand in r²SCAN+rVV10 in VASP. The learned potential PET-MAD ranked its faces and endings, and with D3 chose the arrangement, and but for magnetic metals and some other magnets set the film's thinning and inner displacements and each slab's far face, which DFT holds as they are. r²SCAN+rVV10 in our DFT code (PAW, 480 eV, dipole correction) relaxed up to 6 Å on each side of the interface, and the same atoms of each slab alone, for up to three pairs of endings. The values are those of the pair with the highest work of separation less the cost of its two cuts, which is the potential's less what the bare slabs gain in DFT.", "check_against_measurements": {"summary": "The works were compared with published values for 30 pairs. The 6 pairs of solid elements, whose values rest on estimated surface energies, were 0.27 J/m² off (root mean square), but the 24 of a metal on a carbide, nitride or boride, mostly measured as liquid drops and then raised by 28% (the median by which the solid metals' calculated surface energies exceed their liquids' measured surface tensions), were 1.3 J/m² too high on average, and their differences hardly beat predicting none (1.15 against 1.26 J/m²). The work functions of 41 faces, nearly all of elements, were 0.31 eV off, and 0.11 eV too low on average. Works between other compounds, and the distance, are unchecked. About a fifth of the library was added after this comparison: most of its magnets, ordered alloys and semimetals, every crystal of over 24 atoms, and those with Pr, Nd or a noble gas.", "properties": {"work of separation": {"bar": "missed, with an error in a change of 1.18 J/m², against a bar of 0.45 and 1.44 for predicting no change", "least_change_taken_as_resolved": "1.45 J/m²"}, "contact potential": {"bar": "missed, with an error in a change of 0.41 eV, against a bar of 0.30 and 0.82 for predicting no change", "least_change_taken_as_resolved": "0.45 eV"}}}, "warnings": ["BaNbO₃ is taken to have no magnetic order, and so has no spin here, whether or not r²SCAN would give it a moment.", "Nothing tests how far the two crystals would react in time, or whether this interface could be grown. Other faces, endings or oxygen contents can give very different values."], "substrate": {"formula": "BaNbO3", "space_group": "Pm-3m", "lattice_lengths_A": [4.087, 4.087, 4.087], "face": "(100)", "cells_in_the_ending": 1, "outer_planes_before_relaxing": "NbO₂, BaO at 2.0 Å", "on_the_relaxed_bare_face": "each element's outermost atom lies at a depth of 0.0 Å for O, 0.1 Å for Nb and 1.9 Å for Ba", "bare_work_function_eV": 2.4}, "film": {"formula": "Mo", "space_group": "Im-3m", "lattice_lengths_A": [3.149, 3.149, 3.149], "face": "(100)", "cells_in_the_ending": 1, "outer_planes_before_relaxing": "Mo, Mo at 1.6 Å", "note": "The lattice lengths are the unstrained crystal's, and the bare levels the strained film's.", "bare_work_function_eV": 3.88}, "fit": "8 cells of Mo(100) on 5 of BaNbO₃(100), with [011] along [012], in 83.5 Å² and 139 atoms; the film is strained by +2.6% and +2.6% in the plane and −1.6% along its normal", "values": {"work_of_separation_J_per_m2": 2.98, "shortest_distance_across_A": 2.14, "contact_potential_eV": 1.48}, "standard_errors": {}, "definitions": {"work_of_separation_J_per_m2": "The energy to part the interface into two relaxed slabs, with the film still strained.", "shortest_distance_across_A": "The shortest distance between an atom of the substrate and one of the film.", "contact_potential_eV": "The film's work function less the substrate's, on the bare faces that join."}, "search": ["the learned potential PET-MAD, with D3's dispersion, relaxed 32 placings of 2 pairs of endings, and has a work of separation of 2.88 J/m² for this one", "BaNbO₃ ends, before relaxing and in one cell of its face, in NbO₂, BaO at 2.0 Å"], "other_endings": [], "bonding": "shortest distance across 2.14 Å (Mo–O, the film's atom first); contacts within 1.17 times their covalent radii and 0.7 Å of both atoms' shortest: Mo–O 9.6 per nm² at 2.14–2.25 Å, Mo–Nb 6.0 per nm² at 2.50–3.20 Å", "structure": {"cell_A": [[4.087, 8.174, 0.0], [-8.174, 4.087, 0.0], [0.0, 0.0, 36.0]], "symbols": "Ba O Nb O O Ba O Nb O O Ba O Nb O O Ba O Nb O O Ba O Nb O O Ba O Nb O O Ba O Nb O O Ba O Nb O O Ba O Nb O O Ba O Nb O O Ba O Nb O O Ba O Nb O O Ba O Nb O O Ba O Nb O O Ba O Nb O O Mo Mo Mo Mo Mo Mo Mo Mo Mo Mo Mo Mo Mo Mo Mo Mo Mo Mo Mo Mo Mo Mo Mo Mo Mo Mo Mo Mo Mo Mo Mo Mo Mo Mo Mo Mo Mo Mo Mo Mo Mo Mo Mo Mo Mo Mo Mo Mo Mo Mo Mo Mo Mo Mo Mo Mo Mo Mo Mo Mo Mo Mo Mo Mo", "substrate_atoms": 75, "positions_from_the_learned_potential_A": [[-4.08, 4.09, 6.64], [-2.05, 6.13, 6.56], [-2.04, 6.13, 8.57], [-4.09, 6.13, 8.57], [-2.04, 4.08, 8.57], [-4.09, 4.08, 10.65], [-2.04, 6.13, 10.62], [-2.05, 6.14, 12.69], [-4.09, 6.13, 12.62], [-2.04, 4.09, 12.65], [-4.05, 4.11, 14.8], [-2.15, 6.16, 14.65], [-1.96, 6.05, 16.84], [-4.13, 6.03, 16.82], [-1.83, 4.04, 16.8], [-4.08, 8.17, 6.64], [-2.05, 10.21, 6.56], [-2.04, 10.22, 8.57], [-4.09, 10.22, 8.57], [-2.04, 8.17, 8.57], [-4.09, 8.17, 10.65], [-2.04, 10.22, 10.62], [-2.05, 10.21, 12.69], [-4.08, 10.22, 12.62], [-2.04, 8.17, 12.62], [-4.05, 8.17, 14.91], [-2.05, 10.1, 14.66], [-1.99, 10.4, 16.84], [-4.06, 10.27, 16.79], [-2.01, 8.13, 16.88], [-8.17, 4.09, 6.64], [-6.13, 6.13, 6.56], [-6.13, 6.13, 8.57], [-0.0, 2.04, 8.57], [-6.13, 4.08, 8.57], [4.08, 8.17, 10.65], [-6.13, 6.13, 10.62], [-6.12, 6.14, 12.69], [-0.0, 2.04, 12.65], [-6.13, 4.09, 12.68], [4.04, 8.18, 14.77], [-6.11, 6.23, 14.65], [-6.21, 6.17, 16.85], [-0.03, 1.8, 16.8], [-6.16, 4.1, 16.34], [0.01, 4.09, 6.64], [2.04, 6.13, 6.56], [2.04, 6.13, 8.57], [-0.0, 6.13, 8.57], [-6.13, 8.17, 8.57], [-0.0, 4.08, 10.65], [2.04, 6.13, 10.62], [2.05, 6.12, 12.69], [-0.0, 6.13, 12.68], [2.04, 4.09, 12.62], [0.01, 4.06, 14.78], [2.14, 6.12, 14.65], [2.05, 6.18, 16.86], [-0.0, 6.13, 16.35], [1.98, 4.12, 16.79], [0.01, 8.17, 6.64], [-2.05, 2.04, 6.56], [-2.04, 2.04, 8.57], [-0.0, 10.22, 8.57], [2.04, 8.17, 8.57], [-0.0, 8.17, 10.65], [-2.04, 2.04, 10.62], [-2.05, 2.04, 12.71], [-4.09, 2.05, 12.64], [2.04, 8.17, 12.64], [-0.02, 8.21, 14.83], [-2.05, 2.04, 14.68], [-2.06, 2.01, 17.09], [-4.06, 2.24, 16.8], [1.84, 8.18, 16.81], [-3.05, 4.95, 29.44], [-5.1, 5.97, 28.16], [-3.06, 4.95, 26.52], [-5.1, 5.97, 25.02], [-3.06, 4.95, 23.44], [-5.12, 5.96, 21.95], [-2.98, 4.92, 20.33], [-4.83, 5.91, 18.92], [-1.01, 9.04, 29.44], [-3.06, 10.06, 28.16], [-1.01, 9.04, 26.52], [-3.06, 10.05, 25.02], [-1.02, 9.04, 23.45], [-3.06, 10.06, 21.94], [-0.96, 9.12, 20.35], [-3.44, 10.08, 18.9], [-2.03, 1.89, 29.44], [-4.08, 2.9, 28.16], [-2.04, 1.88, 26.52], [-4.08, 2.9, 25.02], [-2.03, 1.88, 23.41], [-4.08, 2.92, 21.93], [-2.01, 1.89, 20.25], [-4.12, 2.76, 18.87], [1.03, 2.91, 29.44], [-1.01, 3.93, 28.16], [1.03, 2.91, 26.52], [-1.02, 3.92, 25.02], [1.03, 2.9, 23.43], [-1.0, 3.92, 21.92], [1.0, 2.81, 20.3], [-1.18, 4.05, 18.83], [0.01, 5.97, 29.44], [-2.04, 6.99, 28.16], [0.01, 5.97, 26.52], [-2.04, 6.99, 25.02], [0.01, 5.97, 23.44], [-2.04, 6.99, 21.96], [0.0, 5.99, 20.32], [-1.98, 7.34, 18.95], [3.08, 6.99, 29.44], [1.03, 8.01, 28.16], [3.07, 6.99, 26.52], [1.03, 8.01, 25.02], [3.07, 6.99, 23.43], [1.02, 8.02, 21.93], [2.98, 7.03, 20.3], [1.16, 7.98, 18.83], [-6.12, 3.93, 29.44], [0.01, 0.86, 28.16], [-6.12, 3.93, 26.52], [0.0, 0.86, 25.02], [-6.13, 3.92, 23.43], [0.0, 0.85, 21.9], [-6.14, 3.89, 20.28], [0.11, 1.04, 18.79], [-4.08, 8.02, 29.44], [2.05, 4.95, 28.16], [-4.08, 8.01, 26.52], [2.05, 4.95, 25.02], [-4.08, 8.01, 23.45], [2.04, 4.96, 21.95], [-4.11, 8.0, 20.38], [1.96, 4.69, 18.91]], "relaxed_positions_A": [[-4.08, 4.09, 6.64], [-2.05, 6.13, 6.56], [-2.04, 6.13, 8.57], [-4.09, 6.13, 8.57], [-2.04, 4.08, 8.57], [-4.09, 4.08, 10.65], [-2.04, 6.13, 10.62], [-2.05, 6.13, 12.67], [-4.09, 6.12, 12.62], [-2.04, 4.08, 12.65], [-4.07, 4.08, 14.76], [-2.13, 6.15, 14.66], [-2.01, 6.04, 16.8], [-4.11, 6.02, 16.79], [-1.83, 4.04, 16.79], [-4.08, 8.17, 6.64], [-2.05, 10.21, 6.56], [-2.04, 10.22, 8.57], [-4.09, 10.22, 8.57], [-2.04, 8.17, 8.57], [-4.09, 8.17, 10.65], [-2.04, 10.22, 10.62], [-2.05, 10.2, 12.67], [-4.09, 10.21, 12.62], [-2.05, 8.16, 12.62], [-4.08, 8.16, 14.84], [-2.07, 10.1, 14.66], [-1.99, 10.27, 16.79], [-4.07, 10.26, 16.78], [-1.99, 8.13, 16.8], [-8.17, 4.09, 6.64], [-6.13, 6.13, 6.56], [-6.13, 6.13, 8.57], [-0.0, 2.04, 8.57], [-6.13, 4.08, 8.57], [4.08, 8.17, 10.65], [-6.13, 6.13, 10.62], [-6.13, 6.13, 12.68], [-0.0, 2.03, 12.65], [-6.13, 4.08, 12.68], [4.06, 8.15, 14.75], [-6.1, 6.19, 14.66], [-6.19, 6.1, 16.81], [-0.02, 1.79, 16.8], [-6.14, 4.06, 16.4], [0.01, 4.09, 6.64], [2.04, 6.13, 6.56], [2.04, 6.13, 8.57], [-0.0, 6.13, 8.57], [-6.13, 8.17, 8.57], [-0.0, 4.08, 10.65], [2.04, 6.13, 10.62], [2.05, 6.12, 12.68], [-0.0, 6.12, 12.68], [2.04, 4.08, 12.62], [0.01, 4.05, 14.75], [2.13, 6.09, 14.66], [2.02, 6.15, 16.81], [0.0, 6.1, 16.41], [1.96, 4.08, 16.78], [0.01, 8.17, 6.64], [-2.05, 2.04, 6.56], [-2.04, 2.04, 8.57], [-0.0, 10.22, 8.57], [2.04, 8.17, 8.57], [-0.0, 8.17, 10.65], [-2.04, 2.04, 10.62], [-2.05, 2.03, 12.72], [-4.09, 2.04, 12.65], [2.04, 8.17, 12.65], [-0.01, 8.17, 14.77], [-2.04, 2.02, 14.71], [-2.05, 2.01, 17.07], [-4.07, 2.22, 16.8], [1.84, 8.16, 16.8], [-3.06, 5.01, 29.44], [-5.1, 6.03, 28.15], [-3.06, 5.01, 26.52], [-5.11, 6.03, 25.02], [-3.06, 5.01, 23.43], [-5.13, 6.02, 21.95], [-2.99, 4.97, 20.35], [-4.82, 5.94, 18.91], [-1.01, 9.1, 29.44], [-3.06, 10.12, 28.15], [-1.02, 9.1, 26.52], [-3.06, 10.12, 25.02], [-1.03, 9.09, 23.43], [-3.04, 10.12, 21.94], [-0.97, 9.18, 20.35], [-3.39, 10.2, 18.9], [-2.03, 1.95, 29.44], [-4.08, 2.97, 28.15], [-2.04, 1.94, 26.52], [-4.08, 2.96, 25.02], [-2.04, 1.94, 23.42], [-4.08, 2.97, 21.94], [-2.03, 1.95, 20.28], [-4.15, 2.79, 18.86], [1.03, 2.97, 29.44], [-1.02, 3.99, 28.15], [1.03, 2.97, 26.52], [-1.02, 3.98, 25.02], [1.03, 2.96, 23.43], [-1.01, 3.98, 21.93], [0.98, 2.89, 20.34], [-1.21, 4.11, 18.84], [0.01, 6.03, 29.44], [-2.04, 7.05, 28.15], [0.01, 6.03, 26.52], [-2.04, 7.05, 25.02], [0.0, 6.03, 23.42], [-2.04, 7.03, 21.95], [0.0, 6.04, 20.32], [-1.95, 7.36, 18.92], [3.07, 7.06, 29.44], [1.03, 8.07, 28.15], [3.07, 7.05, 26.52], [1.02, 8.07, 25.02], [3.07, 7.04, 23.43], [1.02, 8.08, 21.93], [2.99, 7.11, 20.33], [1.2, 8.02, 18.85], [-6.12, 3.99, 29.44], [0.01, 0.92, 28.15], [-6.12, 3.99, 26.52], [0.0, 0.92, 25.02], [-6.13, 3.98, 23.42], [-0.0, 0.92, 21.93], [-6.14, 3.98, 20.3], [0.08, 1.12, 18.84], [-4.08, 8.08, 29.44], [2.05, 5.01, 28.15], [-4.08, 8.08, 26.52], [2.05, 5.01, 25.02], [-4.09, 8.07, 23.42], [2.04, 5.03, 21.95], [-4.1, 8.08, 20.35], [1.94, 4.73, 18.9]], "largest_force_eV_per_A": 0.077}, "run_times": ["structure search with the learned potential PET-MAD and D3 (139 atoms): 281 s on 16 vCPUs (AMD EPYC).", "r²SCAN+rVV10 relaxation of a slab in our DFT code, 2 runs (75 to 139 atoms): 188 to 2,072 s each on 16 vCPUs (AMD EPYC, Intel Xeon).", "r²SCAN+rVV10 single point of a slab in our DFT code, 2 runs (75 to 139 atoms): 182 to 3,001 s each on 16 vCPUs (AMD EPYC, Intel Xeon).", "r²SCAN+rVV10 relaxation of a slab in our DFT code (64 atoms): 91 s on 16 vCPUs (Intel Xeon).", "r²SCAN+rVV10 single point of a slab in our DFT code (64 atoms): 61 s on 16 vCPUs (AMD EPYC)."]}